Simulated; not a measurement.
{"formula": "LiCa2SiN3", "space_group": "P2_1/c", "property": "relaxed structure and formation energy", "method": {"name": "r²SCAN", "program": "dft", "known_error": "On compounds other than oxides and halides in our tests, it missed measured formation enthalpies by 0.06 eV per atom and volumes by 1.6% on average. Its competing phases and elements may have used any of our builds. Put on one zero, their energies agreed within 0.13 meV per atom in nine of ten, but about one magnetic run in fifty ended in another state."}, "notes": ["A learned potential took the relaxation's first steps, and DFT finished it. No distortion of lower symmetry was looked for, except any that an order of spins or orbitals brings, so the crystal may be unstable against one.", "The hull is built from a list of measured and predicted phases of these elements, in the same method. Most of those were relaxed by a learned potential and then loosely by DFT, which in a few left the potential's cell as it was.", "A label such as Ca1 counts that element's sites, in the structure's order.", "The formation energy is relative to bcc Li, fcc Ca, diamond Si and N₂ molecules.", "Our list of phases has no other structure of this formula, so none was compared.", "The gap in r²SCAN is typically 20 to 30% too narrow, by our tests."], "values": {"formation_energy_eV_per_atom": -1.198, "energy_above_hull_meV_per_atom": 49, "cohesive_energy_eV_per_atom": 4.74, "band_gap_eV": 3.3, "gap_is_direct": false, "least_direct_gap_eV": 3.33, "density_g_per_cm3": 2.96, "volume_Å3_per_atom": 12.6, "magnetic_order": "none", "dimensions_of_bonding": 3, "is_polar": false, "nearest_neighbours_Å": {"Si–N": 1.7, "Li–N": 1.94, "Ca–N": 2.34}, "neighbours": {"Li": "4 N (3 at 1.94 to 2.15 and 1 at 2.53 Å) [LiN₄, with angles of 100 to 123°]", "Ca1": "5 N at 2.34 to 2.81 Å", "Ca2": "7 N at 2.36 to 2.99 Å and 1 Li at 2.90 Å", "Si": "4 N at 1.70 to 1.86 Å [SiN₄ tetrahedron, angles 90 to 119°]", "N1": "1 Si at 1.70 Å, 1 Li at 1.94 Å and 4 Ca at 2.34 to 2.53 Å", "N2": "1 Si at 1.73 Å, 2 Li at 2.15 and 2.53 Å and 4 Ca at 2.36 to 2.81 Å", "N3": "2 Si at 1.79 and 1.86 Å (90° apart), 1 Li at 2.10 Å and 4 Ca (2 at 2.49 to 2.55 and 2 at 2.94 to 2.99 Å)"}, "shortest_distances_of_other_pairs_Å": {"Si–Si": 2.57, "Li–Ca": 2.82, "Ca–Si": 2.96, "Li–Li": 3.03, "Ca–Ca": 3.1, "Li–Si": 3.39}, "lowest_mixture_of_other_formulas": [{"formula": "Li4Ca3Si2N6", "space_group": "C2/m", "share_of_atoms": 0.536, "formation_energy_eV_per_atom": -1.159, "structure_is_from": "the Materials Project"}, {"formula": "Ca5Si2N6", "space_group": "C2/c", "share_of_atoms": 0.464, "formation_energy_eV_per_atom": -1.348, "structure_is_from": "the Materials Project"}], "energy_above_that_mixture_meV_per_atom": 49}, "structure": {"cell": {"a": 6.214, "b": 5.935, "c": 9.608, "beta": 95.21}, "sites": [["Li", "4e", 0.1698, 0.1365, 0.0861], ["Ca", "4e", 0.0863, 0.6913, 0.169], ["Ca", "4e", 0.4457, 0.1313, 0.8413], ["Si", "4e", 0.3469, 0.5989, 0.9246], ["N", "4e", 0.2362, 0.0254, 0.275], ["N", "4e", 0.2382, 0.6374, 0.4512], ["N", "4e", 0.3562, 0.069, 0.5797]], "relaxed_in": "r²SCAN", "before_relaxation": {"source": "a calculated one from the Materials Cloud three-dimensional crystals database, as copied in the data set Massive Atomic Diversity", "space_group": "P2_1/c", "cell": {"a": 6.184, "b": 5.895, "c": 9.58, "beta": 95.08}, "sites": [["Li", "4e", 0.1666, 0.1382, 0.0855], ["Ca", "4e", 0.086, 0.6922, 0.169], ["Ca", "4e", 0.4457, 0.1313, 0.8408], ["Si", "4e", 0.346, 0.6, 0.9245], ["N", "4e", 0.2351, 0.0263, 0.2741], ["N", "4e", 0.2356, 0.634, 0.451], ["N", "4e", 0.3557, 0.0672, 0.5817]]}}, "notes_on_the_results": {"notes": ["Through its 4 N, Li shares edges with 1 Li and 5 Ca, and corners with 6 Ca and 5 Si. Through its 5 N, Ca1 shares a face with 1 Ca, edges with 2 Li, 1 Ca and 2 Si, and corners with 3 Li, 10 Ca (Ca–N–Ca 92 to 167°) and 2 Si. Through its 7 N, Ca2 shares faces with 1 Ca and 2 Si, edges with 3 Li, 5 Ca and 1 Si, and corners with 3 Li, 8 Ca and 2 Si. Through its 4 N, Si shares faces with 2 Ca, edges with 3 Ca and 1 Si, and corners with 5 Li and 4 Ca.", "No moments survive from a start with parallel spins.", "The band gap is indirect, from a point near k = (0, 0.35, 0) to a point near k = (0.31, 0, −0.31). The least direct gap lies at a point near k = (0.27, 0, −0.34). Here k is in the reciprocal axes of the conventional cell."]}, "run_times": {"relaxation_and_ground_state": ["The learned potential PET-MAD, first guess at the structure, which DFT may not use (28 atoms): 12 s on 4 vCPUs (Intel Xeon).", "r²SCAN single point (28 atoms, 24 k-points, spin-polarised): 25 s on 4 vCPUs (AMD EPYC).", "r²SCAN single point (28 atoms, 120 k-points): 11 s on 16 vCPUs (AMD EPYC).", "r²SCAN relaxation (28 atoms, 24 k-points, 5 steps): 9 s on 16 vCPUs (AMD EPYC).", "r²SCAN single point with band energies, 3 runs (28 atoms, 24 k-points): from 6 s (bands at 20 k-points) to 18 s (bands at 85 k-points) on 16 vCPUs (AMD EPYC), summing to 33 s.", "Together these used 17 vCPU-minutes."]}}